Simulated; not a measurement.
{"step": "AlH2(iPr-amd)* → AlH2* + iPr-amd*", "abbreviations": {"iPr-amd": "N,N'-diisopropylacetamidinate, C8H17N2"}, "face": "Ni₂Al₃(10-11)", "about": "Part of a network of reactions for the thermal atomic layer deposition of Ni2Al3 on itself. The slab was cut from the crystal at rev-vdW-DF2's lattice (a = 4.023, c = 4.895 Å), and is 8.5 Å thick, with its lowest 56% of atoms held and Al outermost. In rev-vdW-DF2 it had the lowest surface energy of 27 endings of 9 low-index faces that aren't polar, each in its smallest cell, at chemical potentials midway between those of the film's equilibria with its two neighbouring solids. In rev-vdW-DF2's tests of this slab with Cl, CO and an adatom, a finer k-mesh than the energies' moved an energy of adsorption by up to 0.01 eV (0.9%), a wider cell (where the site was the same) by 0.01 eV (0.9%), and more held layers by 0.04 eV (2.9%), where the percentages are of those energies' mean size.", "method": "Plane-wave PAW DFT in our DFT code. rev-vdW-DF2 made the structures and vibrations, from starts that learned potentials proposed, and r²SCAN+rVV10, optB88-vdW and RPBE are single points on those structures. optB88-vdW is close kin to rev-vdW-DF2, so their agreement shows little, and RPBE has no dispersion, so it binds large fragments too weakly. A star marks what is adsorbed. Each fragment is alone in its cell on a clean face, where a film that grows is crowded and rough. Energies are electronic, with no zero-point energy unless they say so. The slab is Al96Ni48, with its lowest 80 atoms held, in a cell of 1.93 nm² by 27.5 Å, with a dipole correction. Its k-mesh is 2×2 shifted for structures and 3×3 for energies, which are extrapolated from a Gaussian smearing of 0.2 eV. Each energy had a search for lower electronic states. rev-vdW-DF2's also tested for a magnet, and the other methods have spin only where it found one. Wavenumbers are with the slab held still, so by the reduced mass the stretch of a bond to one of its atoms is too low, by up to about half where that atom is much the lighter. Reactants and products are each at their lowest found, and apart, from runs that aren't among those timed here. Free molecules and solids were relaxed in rev-vdW-DF2 too, in cells and meshes of their own, and each method has one cutoff for them and the slab. Atoms count as bonded within 1.22 times the sum of their covalent radii plus 0.1 Å, and hollows of different stacking aren't told apart.", "search": "The learned potential PET-MAD began 32 scans, and refined the lowest, which it also tried at 24 other places. Another learned potential climbed from 32 copies of the lowest tops. DFT tried 4 of the lowest paths, and a lower one may exist. Moves between sites and conformers are taken to be faster than the step. One calculator jumped between all these structures, which is the likely cause of any warning on its trajectory's energy.", "known_errors": ["Against 15 barriers of small molecules on Ru, Rh, Ir and NiAl, derived from measurements (three are those of functionals that match molecular beams, one of them RPBE), the mean absolute error was 0.41 eV (46% of the mean size) in rev-vdW-DF2, 0.50 (55%) in r²SCAN+rVV10, 0.35 (39%) in optB88-vdW and 0.16 (18%) in RPBE. On average rev-vdW-DF2 put the 7 from the gas 0.56 eV (77%) too low, the 5 splittings on the surface 0.29 eV (31%) too low and the 3 recombinations 0.28 eV (22%) too high. In rev-vdW-DF2, 29 differences between them of over 0.2 eV (0.87 on average) were 58% off, and 86% had the right sign. So rev-vdW-DF2 missed our pass mark (0.2 eV and 25%, with differences under 50% off and 85% right in sign). RPBE met it. Trends between faces are barely tested. No measured case had a halogen, a precursor or a large ligand, or was on Mo or a silicide.", "In all 26 whole reactions that were checked against tabulated enthalpies (of metal halides, carbonyls and RuO₄), all four methods put the way from the gaseous precursor to the film too far uphill, by a mean 1.6 to 1.9 eV a molecule (47% to 57% of the mean size). Their spread doesn't show this error, and how it's shared among the steps is unknown.", "A random 162 steps were searched again on PET-MAD alone, about three times as hard and from another seed. In rev-vdW-DF2 its top was over 0.1 eV lower (about 14% of a typical barrier) in 24, and that much higher in 11. Only 10 of the lower ones were converged saddles that lead to the products, and those were at most 0.5 eV lower.", "As a test of the program alone, VASP made r²SCAN+rVV10 single points on the same structures for 1099 steps of smaller fragments without spin. Its barriers differed from our DFT code's by a mean 0.004 eV (0.6% of their mean size), and by at most 0.03."], "outcome": "The top is a saddle that was converged on DFT's forces, with a negative curvature along its mode. DFT relaxations from its two sides gave the structures before and after it. Those could stop at 0.05 eV/Å, so either may be a shelf and no true minimum.", "top_above_the_reactants_eV": {"r²SCAN+rVV10": 1.03, "optB88-vdW": 1.14, "RPBE": 0.71}, "top_above_the_free_molecule_eV": {"r²SCAN+rVV10": -1.28, "optB88-vdW": -1.13, "RPBE": 0.51, "signs": "differ, but only by RPBE's"}, "reaction_energy_eV": {"rev-vdW-DF2": -0.41, "r²SCAN+rVV10": -0.41, "optB88-vdW": -0.33, "RPBE": -0.86, "range": "0.53 eV, 105% of their mean size (0.08 eV without RPBE)", "signs": "agree"}, "rates": {"about": "By transition-state theory, at kT/h over the highest in free energy of the top and the two sides, with no tunnelling, diffusion or count of equivalent paths. Where two fragments meet, a constant is per site, and is to be multiplied by both coverages. The adsorbate's atoms vibrate harmonically on a rigid slab, with imaginary modes and those under 50 cm⁻¹ raised to that, which understates the entropy of what is loosely bound.", "°C": [200, 300, 400], "forward": {"rev-vdW-DF2_zero_point_change_to_the_top_eV": 0.03, "rev-vdW-DF2_prefactor_over_the_top_at_300_°C_per_s": "2.5e+13", "log10_rate_constant_per_s": {"rev-vdW-DF2": [2.6, 4.5, 5.9], "r²SCAN+rVV10": [2.0, 4.0, 5.4], "optB88-vdW": [0.9, 3.1, 4.6], "RPBE": [5.4, 6.9, 7.8], "range": [4.5, 3.8, 3.2], "range_without_RPBE": [1.7, 1.4, 1.3]}}, "backward": {"rev-vdW-DF2_zero_point_change_to_the_top_eV": 0.02, "rev-vdW-DF2_prefactor_over_the_top_at_300_°C_per_s": "7.4e+11", "log10_rate_constant_per_s": {"rev-vdW-DF2": [-3.1, -0.5, 1.4], "r²SCAN+rVV10": [-3.7, -1.0, 1.0], "optB88-vdW": [-4.0, -1.2, 0.7], "RPBE": [-5.0, -2.0, 0.0], "range": [1.9, 1.5, 1.4], "range_without_RPBE": [0.9, 0.7, 0.7]}}, "from_the_gas": {"about": "Of an ideal gas that is trapped at every collision, and then either leaves or takes this step, on 15 sites a nm².", "collisions_per_site_and_s_at_10_Pa": [6200.0, 5600.0, 5200.0], "log10_chance_per_collision": {"rev-vdW-DF2": [0.0, 0.0, -0.1], "r²SCAN+rVV10": [0.0, 0.0, 0.0], "optB88-vdW": [0.0, 0.0, -0.1], "RPBE": [-13.8, -12.7, -11.9], "range": [13.8, 12.7, 11.9], "range_without_RPBE": [0.0, 0.0, 0.1]}}}, "in_rev-vdW-DF2": {"apart": {"AlH2(iPr-amd)*": "Al to 1 Al; C to 1 Al; N to 1 Al (×2); H to 1 Al", "AlH2*": "Al to 4 Al; H to 1 Al (×2)", "iPr-amd*": "N to 1 Al (×2)"}, "along_the_path": {"before": {"eV_against_the_top_on_the_structures_mesh": -0.35, "parting_Al1–N18_Å": 1.9, "bonded": "Al to 4 Al and 1 Ni; N to 1 Al; H to 1 Al (×2)"}, "top": {"eV_against_the_top_on_the_structures_mesh": 0.0, "parting_Al1–N18_Å": 2.68, "bonded": "Al to 3 Al and 2 Ni; N to 1 Al (×2); H to 1 Al"}, "after": {"eV_against_the_top_on_the_structures_mesh": -0.17, "parting_Al1–N18_Å": 3.75, "bonded": "Al to 3 Al and 2 Ni; N to 1 Al (×2); H to 1 Al"}}, "at_the_top": {"bonds_to_the_slab_Å": {"Al1–Ni(s)": [2.44, 2.8], "Al1–Al(s)": [2.54, 2.66, 3.04], "N7–Al(s)": [2.02], "N18–Al(s)": [2.0], "H29–Al(s)": [1.74]}, "own_bonds_Å": {"C2–C6": 1.51, "C6–N7": 1.34, "N7–C8": 1.5, "C8–C10": 1.53, "C8–C14": 1.53, "C6–N18": 1.36, "N18–C19": 1.5, "C19–C21": 1.53, "C19–C25": 1.54, "Al1–H29": 1.7, "Al1–H30": 1.6}, "bader_charge_e": -0.89, "bader_charges_e": {"Al1": 1.74, "C2": 0.02, "C6": 0.96, "N7": -1.31, "C8": 0.33, "C10": 0.0, "C14": 0.01, "N18": -1.36, "C19": 0.3, "C21": 0.01, "C25": 0.01}, "work_function_eV": {"clean": 3.88, "with_it": 3.3}, "d_band_centre_of_the_bonded_atoms_when_clean_eV": -2.19, "largest_move_of_a_slab_atom_Å": 0.68, "wavenumbers_cm-1": "73i 56 57 64 79 91 132 154 161 169 185 194 216 218 240 245 256 267 292 312 340 394 413 439 445 474 494 503 508 582 622 678 771 816 860 896 901 918 927 947 991 1002 1019 1085 1105 1117 1124 1149 1160 1287 1295 1309 1336 1341 1349 1351 1361 1366 1370 1403 1406 1412 1417 1420 1426 1429 1431 1440 1442 1458 1465 1471 1814 2810 2911 2920 2930 2936 2955 2971 2983 2992 2993 2994 3011 3013 3014 3023 3025 3164", "structure_Å": "Al1 0.00 0.00 1.20; C2 2.50 0.61 4.42; H3 3.54 0.61 4.79; H4 2.03 1.52 4.77; H5 1.98 -0.24 4.89; C6 2.49 0.50 2.91; N7 2.95 -0.61 2.32; C8 3.42 -1.70 3.24; H9 3.66 -1.24 4.20; C10 4.73 -2.35 2.80; H11 5.08 -3.01 3.61; H12 5.51 -1.60 2.60; H13 4.60 -2.97 1.90; C14 2.32 -2.74 3.48; H15 2.08 -3.28 2.55; H16 2.66 -3.47 4.23; H17 1.39 -2.27 3.83; N18 1.98 1.53 2.18; C19 1.49 2.78 2.83; H20 1.07 3.34 1.97; C21 2.63 3.66 3.37; H22 2.24 4.66 3.60; H23 3.08 3.25 4.28; H24 3.42 3.76 2.62; C25 0.31 2.66 3.82; H26 0.61 2.82 4.86; H27 -0.44 3.44 3.58; H28 -0.20 1.69 3.74; H29 -0.79 1.48 1.50; H30 -0.17 -0.80 2.57; Ni(s) -1.55 -0.46 -1.09; Ni(s) 1.02 0.18 -1.01; Al(s) 2.25 1.80 0.21; Al(s) 0.59 -2.05 -0.40; Al(s) -1.20 1.78 -0.17; Al(s) 2.93 -0.86 0.31"}}, "notes": ["Whatever has over nine atoms other than H is in a wider cell than the rest. Each energy is taken against its own cell's clean slab.", "No barrier was sought between the gas and its adsorbed state."], "run_times": ["a search for a fragment's poses with the learned potential PET-MAD (174 atoms): 2,112 s on 16 vCPUs (AMD EPYC).", "a search for a step's saddles with the learned potential PET-MAD (174 atoms): 5,306 s on 16 vCPUs (AMD EPYC).", "rev-vdW-DF2 search for a saddle and its ends in our DFT code, with the learned potential PET-MAD choosing the steps, 2 runs (174 atoms): 3,379 to 10,440 s each on 16 vCPUs (Intel Xeon).", "rev-vdW-DF2 relaxation of a slab in our DFT code (144 atoms): 128 s on 16 vCPUs (Intel Xeon).", "rev-vdW-DF2 single point on a slab in our DFT code, with a search for lower electronic states, 2 runs (144 atoms): 99 to 707 s each on 16 vCPUs (AMD EPYC, Intel Xeon).", "r²SCAN+rVV10 single point on a slab in our DFT code, with a search for lower electronic states, 2 runs (144 to 174 atoms): 337 to 380 s each on 16 vCPUs (AMD EPYC, Intel Xeon).", "optB88-vdW single point on a slab in our DFT code, with a search for lower electronic states, 2 runs (144 to 174 atoms): 102 to 164 s each on 16 vCPUs (AMD EPYC, Intel Xeon).", "RPBE single point on a slab in our DFT code, with a search for lower electronic states, 2 runs (144 to 174 atoms): 76 to 88 s each on 16 vCPUs (AMD EPYC).", "searches for saddles and their ends with a learned potential, and not DFT (174 atoms): 31 s on one shared H100.", "a run of our DFT code that needed more memory (174 atoms): 618 s on 16 vCPUs (Intel Xeon).", "rev-vdW-DF2 single point on a slab in our DFT code, with a search for lower electronic states (174 atoms): 343 s on 32 vCPUs (AMD EPYC).", "rev-vdW-DF2 force constants of an adsorbate by finite differences in our DFT code, 5 runs (174 atoms): 1,497 to 2,683 s each on 16 vCPUs (AMD EPYC, Intel Xeon)."]}